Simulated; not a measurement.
{"formula": "Mg2Sn2AsP3", "space_group": "C2", "property": "Pockels effect", "method": {"name": "r²SCAN perturbation theory for χ⁽²⁾, the Raman tensors and the Born charges, and r²SCAN+rVV10 finite displacements for the vibrations at Γ, in a clamped cell at 0 K and at low optical frequency", "program": "The DFT code, with our own scripts for combining those by Veithen, Gonze and Ghosez's formula", "known_error": "In our tests on ten bulk crystals with gaps over 1.5 eV in r²SCAN, a main entry was typically 16% from the measured one and 0.6 to 1.3 times it, but three or four times off against films of AlN and GaN, and other entries were rougher."}, "notes": ["r is in Voigt's notation, with x along a, y along b and z normal to both. Symmetry gives the entries that aren't listed, and all change sign in the inverted crystal.", "Each largest value is over all polarisations of the light and directions of the field. The field's sense, which isn't given, is the one that makes r positive, and its parts' signs follow that.", "A field E changes the refractive index n by −n³rE/2.", "The electrons' and the ions' parts are given for the six largest entries only.", "The values leave out spin–orbit coupling.", "The remaining notes are on the crystal's structure and ground state.", "The gap in r²SCAN+rVV10 is typically 20 to 30% too narrow, by our tests."], "structure": {"cell": {"a": 12.981, "b": 5.911, "c": 5.949, "beta": 117.08}, "sites": [["Mg", "4c", 0.129, 0, 0.871], ["Sn", "4c", 0.1257, 0.4899, 0.3791], ["As", "2a", 0, 0.7481, 0], ["P", "2b", 0, 0.2456, 0.5], ["P", "4c", 0.2496, 0.2421, 0.2555]], "relaxed_in": "r²SCAN+rVV10", "starting_structure": "a calculated one from the Open Quantum Materials Database"}, "values": {"largest_r_pm_per_V": 3.58, "largest_n3r_pm_per_V": 87.8, "largest_n3r_over_the_permittivity_along_the_field_pm_per_V": 8.01, "of_the_largest_r": {"light_polarised": "at θ = 40° from z and φ = 67° from x", "field": "at θ = 43° from z and φ = 59° from x", "electrons_part_pm_per_V": 4.09, "ions_part_pm_per_V": -0.51, "clamped_permittivity_along_the_field": 11.0, "vibrations_that_give_most": [{"frequency_cm-1": 120, "part_pm_per_V": 0.31, "kinetic_energy": "38% on Mg, 36% on P and 17% on Sn"}, {"frequency_cm-1": 223, "part_pm_per_V": -0.3, "kinetic_energy": "69% on As and 26% on Sn"}, {"frequency_cm-1": 323, "part_pm_per_V": -0.19, "kinetic_energy": "93% on P"}]}, "r_pm_per_V": {"r32": -2.31, "r43": -2.28, "r12": 2.2, "r61": 2.2, "r41": -2.1, "r52": -1.95, "r63": -1.87, "r22": -0.31}, "electrons_parts_pm_per_V": {"r32": -2.63, "r43": -2.73, "r12": 2.73, "r61": 2.82, "r41": -2.44, "r52": -2.23}, "ions_parts_pm_per_V": {"r32": 0.32, "r43": 0.44, "r12": -0.53, "r61": -0.62, "r41": 0.33, "r52": 0.28}, "refractive_indices_for_light_polarised": {"along c": 2.87, "along b": 2.874, "at θ = 64° from z and φ = 0° from x": 2.976}}, "ground_state": {"method": "r²SCAN+rVV10", "program": "dft", "energy_above_hull_meV_per_atom": 2, "magnetic_order": "none"}, "notes_on_the_results": {"notes": ["The electrons' response keeps r²SCAN's own gap, which is about 1.6 eV on its k-mesh, though a mesh can miss the band edges. The cell is clamped, as above its acoustic resonances, so the part that a piezoelectric strain adds is left out.", "The product n³r is largest for about the same light and field as r.", "The ratio of n³r to the clamped permittivity along the field is largest for about the same light and field as r."]}, "run_times": {"this_property": ["r²SCAN DFPT Raman tensors and χ⁽²⁾ with their ground state (8 atoms, 4×4×4 k-mesh, 7×7×7 k-mesh for the density and further k-points of its own for the field's response): 6.0 min on 16 vCPUs (AMD EPYC).", "r²SCAN+rVV10 finite-difference Γ-point phonons with their ground state (8 atoms, 75 k-points): 66 s on 16 vCPUs (AMD EPYC).", "r²SCAN DFPT permittivity and Born charges with their ground state (8 atoms, 75 k-points, 7×7×7 k-mesh for the density and further k-points of its own for the field's response): 63 s on 16 vCPUs (AMD EPYC).", "Together these used 2.2 vCPU-hours."]}}